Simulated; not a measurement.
{"formula": "Mg3B7O13F", "space_group": "R3c", "property": "electric field gradients and quadrupole couplings", "method": {"name": "r²SCAN", "program": "dft", "known_error": "In our tests on 74 crystals, 83 quadrupole couplings of various elements lay typically 10% from the measured ones, and within 25% four times in five, though small ones can be far off."}, "notes": ["The gradients are for atoms at rest. Vzz is the tensor's principal value of largest size. A coupling is the size of eQVzz/h, for the isotope's tabulated quadrupole moment Q (Stone, IAEA, INDC(NDS)-0833, 2021). A site's number counts its element's sites in the structure's order.", "The remaining notes are on the crystal's structure and ground state.", "The gap in r²SCAN is typically 20 to 30% too narrow, by our tests."], "caution": "Some of these results are doubtful; see the notes after them.", "structure": {"cell": {"a": 8.46, "c": 21.13}, "sites": [["Mg", "18b", 0.059, 0.529, 0], ["B", "6a", 0, 0, 0.1122], ["B", "18b", 0.0055, 0.4996, 0.2591], ["B", "18b", 0.1009, 0.2053, 0.4807], ["O", "6a", 0, 0, 0.4975], ["O", "18b", 0.0226, 0.4389, 0.6971], ["O", "18b", 0.0272, 0.2268, 0.9219], ["O", "18b", 0.0679, 0.3719, 0.1391], ["O", "18b", 0.1642, 0.0055, 0.6146], ["F", "6a", 0, 0, 0.3064]], "relaxed_in": "r²SCAN", "starting_structure": "a guess, made by putting other elements into another crystal's structure, and relaxing or resizing it with learned potentials"}, "values": {"sites": {"Mg": {"Vzz_1e21_V_per_m2": 2.33, "asymmetry": 0.55, "isotope": "25Mg", "quadrupole_coupling_size_MHz": 11.2, "highest_NQR_line_MHz": 3.2}, "B1": {"Vzz_1e21_V_per_m2": 2.71, "asymmetry": 0.0, "Vzz_axis": "along c", "isotope": "11B", "quadrupole_coupling_size_MHz": 2.66, "highest_NQR_line_MHz": 1.33}, "B2": {"Vzz_1e21_V_per_m2": 0.35, "asymmetry": 0.19, "Vzz_axis": "towards a neighbouring O", "isotope": "11B", "quadrupole_coupling_size_MHz": 0.342, "highest_NQR_line_MHz": 0.172}, "B3": {"Vzz_1e21_V_per_m2": 0.66, "asymmetry": 0.1, "Vzz_axis": "towards a neighbouring O", "isotope": "11B", "quadrupole_coupling_size_MHz": 0.652, "highest_NQR_line_MHz": 0.327}, "O1": {"Vzz_1e21_V_per_m2": -10.6, "asymmetry": 0.0, "isotope": "17O", "quadrupole_coupling_size_MHz": 6.58, "highest_NQR_line_MHz": 1.97}, "O2": {"Vzz_1e21_V_per_m2": -9.04, "asymmetry": 0.87, "isotope": "17O", "quadrupole_coupling_size_MHz": 5.59, "highest_NQR_line_MHz": 1.51}, "O3": {"Vzz_1e21_V_per_m2": -8.62, "asymmetry": 0.68, "isotope": "17O", "quadrupole_coupling_size_MHz": 5.33, "highest_NQR_line_MHz": 1.49}, "O4": {"Vzz_1e21_V_per_m2": -9.14, "asymmetry": 0.7, "isotope": "17O", "quadrupole_coupling_size_MHz": 5.66, "highest_NQR_line_MHz": 1.57}, "O5": {"Vzz_1e21_V_per_m2": -7.46, "asymmetry": 0.94, "isotope": "17O", "quadrupole_coupling_size_MHz": 4.62, "highest_NQR_line_MHz": 1.23}, "F": {"Vzz_1e21_V_per_m2": -4.43, "asymmetry": 0.0}}}, "ground_state": {"method": "r²SCAN", "program": "dft", "energy_above_hull_meV_per_atom": 0, "magnetic_order": "none"}, "notes_on_the_results": {"notes": ["By Löwdin's projections, B1's p orbital along the axis of Vzz holds 0.51 electrons, and the two across it 0.62 each on average; B2's p orbital along the axis of Vzz holds 0.58 electrons, and the two across it 0.59 each on average; B3's p orbital along the axis of Vzz holds 0.59 electrons, and the two across it 0.59 each on average. These counts move charge from anions to cations, so they compare only between sites with like neighbours, and to about 0.03 electron. In our tests an imbalance of under 0.2 electron followed the gradient poorly.", "Where the asymmetry is near 1, Vzz's sign and axis say little."]}, "run_times": {"this_property": ["r²SCAN single point with electric field gradients (48 atoms, 108 k-points): 15 s on 16 vCPUs (AMD EPYC).", "r²SCAN single point (48 atoms, 108 k-points): 21 s on 16 vCPUs (AMD EPYC).", "Together these used 9.6 vCPU-minutes."]}}